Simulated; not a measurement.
{"formula": "Fe2Pt6Au", "space_group": "C2/m", "property": "plasma frequency and Fermi velocity", "method": {"name": "r²SCAN", "program": "The DFT code and BoltzTraP2 26.3.1", "known_error": "In our tests on 28 metals, its plasma frequencies missed the measured ones by 13% in the median and were mostly too high, most of all in the magnets Fe and FeSn, at 1.7 and 2.6 times the measured."}, "notes": ["BoltzTraP2 interpolated the bands from 1214 irreducible k-points. The sums over the Fermi surface are at 300 K, without spin–orbit coupling. The plasma frequency is Drude's, unscreened. All electrons are taken to have one mean free path λ, which isn't calculated. Correlations that make electrons heavier are left out.", "These are the figures of the magnetic order that is given, and can change much with that order.", "The remaining notes are on the crystal's structure and ground state.", "r²SCAN puts the magnetic metals Cr, Fe and Co too low in energy beside many of their compounds, so one that has been made can seem unstable, most of all where that element is among its competing phases.", "r²SCAN can give a metal moments that are too large, or that the real one lacks, and can choose the wrong order."], "structure": {"cell": {"a": 8.754, "b": 3.918, "c": 8.285, "beta": 108.23}, "sites": [["Fe", "4i", 0.325, 0, 0.7712], ["Pt", "4i", 0.0017, 0, 0.6691], ["Pt", "4i", 0.3305, 0, 0.446], ["Pt", "4i", 0.3328, 0, 0.1116], ["Au", "2a", 0, 0, 0]], "relaxed_in": "r²SCAN", "starting_structure": "a calculated one from the Alexandria database"}, "values": {"plasma_frequency_eV": 4.06, "rms_fermi_velocity_1e5_m_per_s": 3.72, "resistivity_times_mean_free_path_1e-16_ohm_m2": 13.9, "lowest_plasma_frequency_eV": 3.83, "highest_plasma_frequency_eV": 4.43, "resistivity_times_mean_free_path_along_best_axis_1e-16_ohm_m2": 12.7, "resistivity_times_mean_free_path_along_worst_axis_1e-16_ohm_m2": 17.1, "spin_polarisation_of_current_percent": 51}, "ground_state": {"method": "r²SCAN", "program": "dft", "energy_above_hull_meV_per_atom": 77, "magnetic_order": "ferromagnetic"}, "notes_on_the_results": {"notes": ["The plasma frequency is 4.43 eV at 8° from [10−1], 3.89 along b and 3.83 at 5° from [101], with a root mean square of 4.06.", "The resistivity times λ is 12.7 × 10⁻¹⁶ Ω m² along b, 12.8 at 3° from [10−1] and 17.1 along [101], with a harmonic mean of 13.9.", "The mean plasma frequency is 3.53 eV for the majority spin and 2.01 eV for the minority spin, which add in squares. In these sums the two spins have 0.22 and 0.46 states per eV and atom, with root-mean-square velocities of 5.65 and 2.24 × 10⁵ m/s. With one relaxation time, the current's spin polarisation is 51%, in favour of the majority spin."]}, "run_times": {"this_property": ["r²SCAN single point with band energies, 7 runs (9 atoms, 675 k-points, spin-polarised): from 28 s (bands at 404 k-points) to 44 s (bands at 432 k-points) on 16 vCPUs (AMD EPYC), summing to 4.3 min.", "BoltzTraP2, band interpolation and Boltzmann transport, 3 runs (9 atoms, 11 bands): from 13 s (164 irreducible k-points) to 23 s (1,214 irreducible k-points) on 4 vCPUs (Intel Xeon), summing to 53 s.", "Together these used 73 vCPU-minutes."]}}